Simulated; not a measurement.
{"formula": "PdAu2Sn2Sb2", "space_group": "C2/m", "property": "Mössbauer parameters", "of": {"nucleus": "121Sb"}, "method": {"name": "r²SCAN", "program": "dft", "known_error": "In our tests its isomer shifts missed 16 measured ones by 0.5 mm/s on average, and its quadrupole couplings missed 83 measured ones of various elements, three of them Sb's, by 10% in the median."}, "notes": ["The parameters are for atoms at rest. Velocities are for the γ ray of 37.13 keV. The coupling is eQVzz, for the ground level's tabulated quadrupole moment Q of −543 mb (Stone, IAEA, INDC(NDS)-0833, 2021).", "The isomer shift is against InSb, from the density at the nucleus by a straight line that is fitted to the measured shifts of 16 sites. In our tests that line put InSb itself at +0.47 mm/s, and not at zero. How well it ranks similar crystals hasn't been tested.", "Spin–orbit coupling is left out, which can move the gradients at and beside Au, Sn and Sb. In our tests it moved some heavy elements' by next to nothing, and Bi's in Bi₂Se₃ by over half."], "structure": {"cell": {"a": 12.838, "b": 4.293, "c": 7.039, "beta": 122.92}, "sites": [["Pd", "2a", 0, 0, 0], ["Au", "4i", 0.2676, 0, 0.281], ["Sn", "4i", 0.3711, 0, 0.0234], ["Sb", "4i", 0.1036, 0, 0.4541]], "relaxed_in": "r²SCAN", "starting_structure": "a calculated one from the Alexandria database"}, "values": {"sites": {"Sb": {"isomer_shift_mm_per_s": -1.27, "quadrupole_coupling_mm_per_s": -3.78, "Vzz_1e21_V_per_m2": 8.63, "asymmetry": 0.14, "Vzz_axis": "towards a neighbouring Au"}}}, "ground_state": {"method": "r²SCAN", "program": "dft", "energy_above_hull_meV_per_atom": 15, "magnetic_order": "none"}, "notes_on_the_results": {"notes": ["By Löwdin's projections, Sb's valence shell holds 1.77 s and 3.39 p electrons, of which the p orbital along the axis of Vzz holds 1.07 electrons, and the two across it 1.16 each on average. These counts move charge from anions to cations, so they compare only between sites with like neighbours, and to about 0.03 electron. In our tests an imbalance of under 0.2 electron followed the gradient poorly. In a few test crystals an s electron was worth about −19 mm/s of shift, and a p electron +1."]}, "run_times": {"this_property": ["r²SCAN single point with electric field gradients, 2 runs (7 atoms): 20 s (1,215 k-points) and 29 s (2,400 k-points) on 16 vCPUs (AMD EPYC).", "r²SCAN single point (7 atoms, 576 k-points): 16 s on 16 vCPUs (AMD EPYC).", "Together these used 17 vCPU-minutes."]}}